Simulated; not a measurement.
{"formula": "Zr4RhPt", "space_group": "I422", "property": "orbital make-up of the electronic states", "method": {"name": "r²SCAN, with Löwdin's projections of the states", "program": "our DFT code", "known_error": "In our tests on 61 crystals, our DFT code and VASP agreed within 0.05 eV on a centre and 1 point on a share nine times in ten, but another choice of orbitals often changes a share by 10 to 60% of itself, and typically moves a centre by 0.1 eV, or by 0.3 for an early metal's d and 0.7 for a metal's p."}, "notes": ["Our DFT code projects the states on free atoms' orbitals, made orthogonal by Löwdin's method, and our own script averages over energy, so counts and shares are approximate.", "A shell's centre is the mean energy of the middle 80% of its filled states, over all its element's atoms, and its marks are the means around their 10% and 90% points. Its count includes its share of the bonds, so a formally empty shell has one too.", "Energies are from the Fermi level, and states are counted down to −12 eV, or −17 for Zr 4d. A shell may have gaps between its marks, so its centre is a mean and needn't be a level. Weight in a distant band can pull a mark far out, and the centre too.", "Densities of states are of both spins, and are converged to about 5%, except beside narrow peaks and in dips. Those at the Fermi level are averaged over about 0.1 eV, so beside a steep edge they take in its tail.", "The rest of the states lies in shells that aren't named, such as most elements' outer s, or in no orbital, as between the atoms. Most metals' empty p shells aren't projected on, so their neighbours' counts and shares take in part of that weight.", "These states are calculated without spin–orbit coupling, which would split Pt 5d."], "values": {"filled_shells": {"Zr 4d": {"electrons_per_atom": 3.0, "centre_eV": -1.63, "lower_mark_eV": -4.4, "upper_mark_eV": -0.2}, "Rh 4d": {"electrons_per_atom": 8.3, "centre_eV": -2.96, "lower_mark_eV": -4.5, "upper_mark_eV": -1.6}, "Pt 5d": {"electrons_per_atom": 8.8, "centre_eV": -4.3, "lower_mark_eV": -5.0, "upper_mark_eV": -2.4}}, "states_at_the_fermi_level_per_eV_per_atom": 1.26, "mean_states_per_eV_per_atom_in_ranges_from_the_fermi_level": {"−1.5 to 0 eV": 0.98, "−0.3 to 0 eV": 1.47, "0 to 0.3 eV": 0.96, "0 to 1.5 eV": 0.87}, "shares_at_the_fermi_level_percent": {"Zr 4d": 75, "Rh 4d": 6, "Pt 5d": 3, "the rest": 16}, "states_at_the_fermi_level_per_eV_per_atom_of_its_element": {"Zr 4d": 1.41, "Rh 4d": 0.44, "Pt 5d": 0.25}}, "structure": {"cell": {"a": 6.581, "c": 5.552}, "sites": [["Zr", "8j", 0.1627, 0.6627, 0.25], ["Rh", "2a", 0, 0, 0], ["Pt", "2b", 0, 0, 0.5]], "relaxed_in": "r²SCAN", "starting_structure": "a calculated one from the Alexandria database"}, "ground_state": {"method": "r²SCAN", "program": "our DFT code", "energy_above_hull_meV_per_atom": 0, "magnetic_order": "none"}, "notes_on_the_results": {"notes": ["Within 1.5 eV of the Fermi level the density of states, per eV and atom and averaged over about 0.1 eV, is highest (1.56) at −0.25 eV. It stays above half of that from −0.88 to +0.23 eV. Within 1.5 eV of the Fermi level it is lowest (0.48) at −1.30 eV."]}, "run_times": {"this_property": ["Our DFT code, r²SCAN single point with density of states (6 atoms, 9×9×9 k-mesh, 16×16×16 k-mesh for the density of states): 24 s on 16 vCPUs (AMD EPYC)."]}}